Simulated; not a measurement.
{"material": "Nb(110) on ZrO₂(100) (polar orthorhombic hafnia structure)", "family": "metal films on oxides and halides", "design": {"metal": "Nb(110)", "substrate": "o-ZrO2(100)"}, "interface": "Nb(110) on ZrO₂(100) (polar orthorhombic hafnia structure)", "metal_structure": "bcc", "model": "A clean film on a clean face, at 0 K. It is strained to a common cell with at least six of its atoms to a layer, and never to a smaller one or a multiple of that, even where the two lattices match, so it usually meets the face at many different sites. The work of adhesion is the work to part them, or twice the metal's surface energy if that is less. The contact angle follows from it by the Young–Dupré equation.", "method": "r²SCAN+rVV10 with PAW at 450 eV, in the DFT code. The learned potential PET-MAD searched for the face's reconstruction and the film's placing, and DFT relaxed the lowest that it found, with the ceramic's lower half held and the film's outer layers rigid. There is no dipole correction. Each material's crystal and surface energy, and an insulator's band edges, were calculated once beforehand, and aren't among this design's timed runs.", "check_against_measurements": {"summary": "The work of adhesion was compared with published wetting, mostly read at second hand (Harding 1970, Ogino 1973, Li 1992, Gladkikh 2015, and others). Nearly all is of liquid drops, whose works were divided by 0.78, the median ratio of the liquids' measured tensions to the calculated surface energies. On 46 pairs, changes were 0.73 J/m² off, against 0.84 for predicting none, but changes of substrate alone were no better than predicting none, and Fe, Co and Ni on silica came out about 1 J/m² too low. So the least change is supported only for a change of metal. A single contact angle, fitted to all pairs, does better, at 0.60. Pairs that reacted in the laboratory were left out, though some are allowed here, such as Ti on MgO. The angle was not scored, and the height and the barrier are unchecked. Three pairs that were found later, on Y₂O₃ and BaTiO₃, were missed by 0.4 to 0.6 J/m², and leave those figures nearly as they are. Only 16 of the listed crystals were compared, so the rest are unchecked, as are films of Sb, Bi and compounds.", "properties": {"work of adhesion": {"bar": "missed, with an error in a change of 0.73 J/m² where at most 0.45 was allowed, and 73% of signs right where 80% were needed", "least_change_taken_as_resolved": "0.8 J/m²"}}, "failed": {"a work of adhesion's change between two substrates": "an error in a change of 0.68 J/m², against a bar of 0.45 and 0.60 for predicting no change"}}, "work_of_adhesion_J_per_m2": 2.41, "work_to_part_J_per_m2": 2.41, "work_to_part_before_sides_relax_J_per_m2": 3.64, "work_to_part_by_PET_MAD_J_per_m2": 2.13, "contact_angle_degrees": 92, "metal_surface_energy_J_per_m2": 2.48, "ceramic_surface_energy_mean_of_both_faces_J_per_m2": 1.82, "first_layer_above_highest_ceramic_atom_angstrom": 1.38, "first_layer_to_nearest_ceramic_atom": {"Nb–O": {"least_angstrom": 2.03, "mean_angstrom": 2.21}, "Nb–Zr": {"least_angstrom": 2.9, "mean_angstrom": 3.11}}, "in_the_top_angstrom_of_a_cell_of_the_bare_face": "2 O and 1 Zr", "area_angstrom2": 77.2, "film_principal_strains": [0.0641, -0.0552], "angle_as_laid_between_film_shortest_in_plane_bond_and_face_shortest_repeat_degrees": 0.0, "k_mesh": [4, 3, 1], "electron_barrier_with_HSE06_edges_eV": 1.24, "ceramic_HSE06_gap_on_its_mesh_eV": 5.52, "barrier_range_over_the_middle_atoms_eV": 0.31, "barrier_definition": "The bulk's HSE06 conduction edge, lined up on the electrostatic potential at the slab's middle atoms, less the slab's r²SCAN+rVV10 Fermi level. The range is the span of those atoms' line-ups. That span is between single sites of a thin, relaxed slab, and isn't the mean's error. In 173 test designs the innermost atoms alone moved the mean by at most about 0.25 eV.", "bulk_HSE06_and_r2SCAN_edges_seconds_on_16_CPUs": 137, "crystals": ["ZrO₂ is indexed in Pca21, with a = 5.271 Å, b = 5.061 Å, c = 5.084 Å, as DFT relaxed it. It started from the Materials Project's entry mp-556605, which PET-MAD relaxed first."], "structure_relaxed_by_PET_MAD": {"cell_angstrom": [[5.061, 5.084, 0.0], [-10.123, 5.084, 0.0], [0.0, 0.0, 29.762]], "elements": ["O", "O", "O", "O", "O", "O", "Zr", "Zr", "Zr", "Zr", "Zr", "Zr", "O", "O", "O", "O", "O", "O", "O", "O", "O", "O", "O", "O", "Zr", "Zr", "Zr", "Zr", "Zr", "Zr", "O", "O", "O", "O", "O", "O", "O", "O", "O", "O", "O", "O", "Zr", "Zr", "Zr", "Zr", "Zr", "Zr", "O", "O", "O", "O", "O", "O", "O", "O", "O", "O", "O", "O", "Zr", "Zr", "Zr", "Zr", "Zr", "Zr", "O", "O", "O", "O", "O", "O", "Nb", "Nb", "Nb", "Nb", "Nb", "Nb", "Nb", "Nb", "Nb", "Nb", "Nb", "Nb", "Nb", "Nb", "Nb", "Nb", "Nb", "Nb", "Nb", "Nb", "Nb", "Nb", "Nb", "Nb", "Nb", "Nb", "Nb", "Nb", "Nb", "Nb", "Nb", "Nb", "Nb", "Nb", "Nb", "Nb", "Nb", "Nb", "Nb", "Nb"], "positions_angstrom": [[0.03, 6.371, 5.5], [-5.031, 6.371, 5.5], [0.03, 1.287, 5.5], [-7.622, 4.002, 5.714], [2.5, 4.002, 5.714], [-2.561, 4.002, 5.714], [-3.847, 7.648, 6.45], [1.214, 2.564, 6.45], [-3.847, 2.564, 6.45], [-6.284, 5.182, 6.616], [3.838, 5.182, 6.616], [-1.223, 5.182, 6.616], [-2.308, 6.746, 7.29], [-7.37, 6.746, 7.29], [-2.308, 1.661, 7.29], [-4.948, 8.94, 7.591], [0.113, 3.856, 7.591], [-4.948, 3.856, 7.591], [-4.946, 6.406, 8.09], [0.116, 1.322, 8.09], [0.116, 6.406, 8.09], [-7.329, 4.3, 8.458], [2.794, 4.3, 8.458], [-2.267, 4.3, 8.458], [-1.218, 7.666, 9.055], [-6.279, 7.666, 9.055], [-1.218, 2.582, 9.055], [-8.959, 5.119, 9.337], [1.164, 5.119, 9.337], [-3.898, 5.119, 9.337], [-2.884, 6.916, 9.902], [-7.946, 6.916, 9.902], [-2.884, 1.831, 9.902], [-5.254, 3.814, 10.425], [-5.254, 8.898, 10.425], [-0.193, 3.814, 10.425], [-0.193, 6.356, 10.615], [-5.254, 6.356, 10.615], [-0.193, 1.271, 10.615], [-7.936, 4.357, 11.196], [2.17, 4.361, 11.155], [-2.864, 4.372, 11.163], [-3.876, 7.626, 11.666], [1.17, 2.539, 11.647], [-3.911, 2.555, 11.639], [-6.233, 5.118, 11.979], [3.877, 5.078, 11.968], [-1.187, 5.117, 11.974], [-2.195, 6.883, 12.618], [-7.272, 6.899, 12.517], [-2.267, 1.795, 12.568], [-4.89, 8.904, 13.055], [0.11, 3.781, 13.029], [-4.856, 3.856, 13.009], [-4.921, 6.42, 13.304], [0.073, 1.244, 13.332], [0.236, 6.341, 13.34], [-7.119, 4.448, 13.92], [2.847, 4.373, 13.779], [-2.175, 4.345, 13.868], [-1.0, 7.738, 14.338], [-6.331, 7.688, 14.321], [-1.311, 2.534, 14.244], [-8.894, 5.06, 14.567], [1.099, 4.904, 14.606], [-3.756, 5.365, 14.602], [-2.798, 7.119, 15.142], [-8.131, 6.955, 14.944], [-2.555, 1.377, 15.601], [-4.653, 3.804, 15.712], [-5.294, 8.98, 15.804], [-0.026, 3.42, 15.714], [-1.19, 2.192, 17.278], [-0.289, 4.764, 17.354], [-3.328, 4.608, 17.486], [-6.202, 4.654, 17.098], [0.851, 7.112, 17.035], [-2.313, 7.088, 17.117], [-5.309, 7.24, 17.249], [-8.321, 7.268, 16.924], [-4.116, 9.824, 17.465], [3.009, 4.722, 17.122], [-0.205, 0.897, 19.581], [0.851, 3.438, 19.551], [-2.222, 3.385, 19.623], [-5.304, 3.396, 19.539], [1.809, 5.932, 19.528], [-1.234, 5.962, 19.66], [-4.284, 5.938, 19.605], [-7.257, 5.967, 19.546], [-3.203, 8.491, 19.608], [-6.293, 8.497, 19.545], [-1.216, 2.144, 21.932], [-0.204, 4.686, 21.932], [-3.241, 4.686, 21.932], [-6.277, 4.686, 21.932], [0.808, 7.228, 21.932], [-2.228, 7.228, 21.932], [-5.265, 7.228, 21.932], [-8.302, 7.228, 21.932], [-4.253, 9.77, 21.932], [2.833, 4.686, 21.932], [-0.204, 0.873, 24.262], [0.808, 3.415, 24.262], [-2.228, 3.415, 24.262], [-5.265, 3.415, 24.262], [1.821, 5.957, 24.262], [-1.216, 5.957, 24.262], [-4.253, 5.957, 24.262], [-7.29, 5.957, 24.262], [-3.241, 8.499, 24.262], [-6.277, 8.499, 24.262]]}, "structure_relaxed_by_DFT": {"cell_angstrom": [[5.061, 5.084, 0.0], [-10.123, 5.084, 0.0], [0.0, 0.0, 29.762]], "elements": ["O", "O", "O", "O", "O", "O", "Zr", "Zr", "Zr", "Zr", "Zr", "Zr", "O", "O", "O", "O", "O", "O", "O", "O", "O", "O", "O", "O", "Zr", "Zr", "Zr", "Zr", "Zr", "Zr", "O", "O", "O", "O", "O", "O", "O", "O", "O", "O", "O", "O", "Zr", "Zr", "Zr", "Zr", "Zr", "Zr", "O", "O", "O", "O", "O", "O", "O", "O", "O", "O", "O", "O", "Zr", "Zr", "Zr", "Zr", "Zr", "Zr", "O", "O", "O", "O", "O", "O", "Nb", "Nb", "Nb", "Nb", "Nb", "Nb", "Nb", "Nb", "Nb", "Nb", "Nb", "Nb", "Nb", "Nb", "Nb", "Nb", "Nb", "Nb", "Nb", "Nb", "Nb", "Nb", "Nb", "Nb", "Nb", "Nb", "Nb", "Nb", "Nb", "Nb", "Nb", "Nb", "Nb", "Nb", "Nb", "Nb", "Nb", "Nb", "Nb", "Nb"], "positions_angstrom": [[0.03, 6.371, 5.5], [-5.031, 6.371, 5.5], [0.03, 1.287, 5.5], [-7.622, 4.002, 5.714], [2.5, 4.002, 5.714], [-2.561, 4.002, 5.714], [-3.847, 7.648, 6.45], [1.214, 2.564, 6.45], [-3.847, 2.564, 6.45], [-6.284, 5.182, 6.616], [3.838, 5.182, 6.616], [-1.223, 5.182, 6.616], [-2.308, 6.746, 7.29], [-7.37, 6.746, 7.29], [-2.308, 1.661, 7.29], [-4.948, 8.94, 7.591], [0.113, 3.856, 7.591], [-4.948, 3.856, 7.591], [-4.946, 6.406, 8.09], [0.116, 1.322, 8.09], [0.116, 6.406, 8.09], [-7.329, 4.3, 8.458], [2.794, 4.3, 8.458], [-2.267, 4.3, 8.458], [-1.218, 7.666, 9.055], [-6.279, 7.666, 9.055], [-1.218, 2.582, 9.055], [-8.959, 5.119, 9.337], [1.164, 5.119, 9.337], [-3.898, 5.119, 9.337], [-2.884, 6.916, 9.902], [-7.946, 6.916, 9.902], [-2.884, 1.831, 9.902], [-5.254, 3.814, 10.425], [-5.254, 8.898, 10.425], [-0.193, 3.814, 10.425], [-0.193, 6.356, 10.615], [-5.254, 6.356, 10.615], [-0.193, 1.271, 10.615], [-7.938, 4.364, 11.159], [2.165, 4.373, 11.132], [-2.865, 4.377, 11.131], [-3.888, 7.632, 11.687], [1.156, 2.548, 11.678], [-3.92, 2.562, 11.671], [-6.248, 5.129, 11.997], [3.865, 5.092, 11.992], [-1.2, 5.122, 11.998], [-2.213, 6.886, 12.595], [-7.278, 6.911, 12.484], [-2.274, 1.808, 12.566], [-4.884, 8.918, 13.031], [0.122, 3.806, 13.02], [-4.838, 3.883, 13.001], [-4.933, 6.438, 13.298], [0.068, 1.264, 13.326], [0.217, 6.37, 13.351], [-7.117, 4.468, 13.885], [2.872, 4.406, 13.783], [-2.171, 4.357, 13.836], [-1.0, 7.778, 14.363], [-6.336, 7.699, 14.338], [-1.302, 2.555, 14.275], [-8.905, 5.056, 14.553], [1.122, 4.95, 14.619], [-3.748, 5.389, 14.586], [-2.81, 7.154, 15.108], [-8.111, 6.929, 14.907], [-2.584, 1.39, 15.586], [-4.648, 3.807, 15.714], [-5.287, 8.952, 15.798], [0.032, 3.387, 15.692], [-1.211, 2.17, 17.229], [-0.336, 4.733, 17.279], [-3.311, 4.604, 17.398], [-6.223, 4.663, 17.096], [0.84, 7.119, 17.029], [-2.294, 7.066, 17.098], [-5.289, 7.21, 17.225], [-8.344, 7.261, 16.892], [-4.15, 9.831, 17.417], [2.994, 4.682, 17.104], [-0.227, 0.89, 19.53], [0.809, 3.424, 19.495], [-2.232, 3.394, 19.546], [-5.317, 3.394, 19.498], [1.796, 5.913, 19.48], [-1.236, 5.957, 19.592], [-4.276, 5.938, 19.548], [-7.266, 5.934, 19.488], [-3.244, 8.475, 19.537], [-6.321, 8.49, 19.487], [-1.236, 2.138, 21.846], [-0.224, 4.68, 21.846], [-3.26, 4.68, 21.846], [-6.297, 4.68, 21.846], [0.789, 7.222, 21.846], [-2.248, 7.222, 21.846], [-5.285, 7.222, 21.846], [-8.322, 7.222, 21.846], [-4.273, 9.764, 21.846], [2.813, 4.68, 21.846], [-0.224, 0.867, 24.176], [0.789, 3.409, 24.176], [-2.248, 3.409, 24.176], [-5.285, 3.409, 24.176], [1.801, 5.951, 24.176], [-1.236, 5.951, 24.176], [-4.273, 5.951, 24.176], [-7.309, 5.951, 24.176], [-3.26, 8.494, 24.176], [-6.297, 8.494, 24.176]]}, "notes_on_the_results": {"warnings": ["The ceramic's highest atom, from which the height is taken, is one O that stands 0.27 Å higher than the top of the bare face. It needn't have risen alone."]}, "run_times": ["search of a film's placings with PET-MAD (112 atoms): 112 s on 16 vCPUs (AMD EPYC).", "r²SCAN+rVV10 relaxation of a slab, 5 runs (40 to 112 atoms): 20 to 505 s each on 16 vCPUs (AMD EPYC).", "r²SCAN+rVV10 levels of a slab (112 atoms): 67 s on 16 vCPUs (AMD EPYC)."]}